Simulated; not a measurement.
{"formula": "CrThO4(IO3)2", "space_group": "P2_12_12_1", "property": "elastic stiffness", "method": {"name": "r²SCAN, from the stresses under strains of about 1% with the atoms relaxed, at 0 K", "program": "dft", "known_error": "In our tests of r²SCAN on semiconductors and insulators without moments, the bulk modulus was typically 6% from the measured one (167 crystals), and the shear modulus 4%, mostly too high (57)."}, "notes": ["The constants are the independent ones, in Voigt's notation, with x along a and y in the plane of a and b.", "The first three moduli are a polycrystal's, as Hill's means of Reuss's and Voigt's bounds, and they give the sound speeds and the Debye temperature. The hydrostatic bulk modulus is a single crystal's, in the limit of zero pressure. The minimum conductivity is Cahill's estimate of what vibrations alone would carry in the same solid fully disordered, at high temperature, and isn't the crystal's.", "An elastically stable crystal can still have unstable vibrations.", "The values leave out spin–orbit coupling.", "The remaining notes are on the crystal's structure and ground state.", "In a chromate or an alkali metal's vanadate, the gap in r²SCAN can be too wide, as four were by 15 to 23% in our tests."], "caution": "Some of these results are doubtful; see the notes after them.", "structure": {"cell": {"a": 7.5, "b": 9.347, "c": 11.989}, "sites": [["Cr", "4a", 0.1906, 0.053, 0.1978], ["Th", "4a", 0.2174, 0.5221, 0.6747], ["I", "4a", 0.1482, 0.7605, 0.9553], ["I", "4a", 0.2178, 0.232, 0.9184], ["O", "4a", 0.0121, 0.6758, 0.5744], ["O", "4a", 0.0062, 0.9757, 0.245], ["O", "4a", 0.068, 0.3515, 0.5517], ["O", "4a", 0.0813, 0.6512, 0.0724], ["O", "4a", 0.1191, 0.634, 0.8407], ["O", "4a", 0.1449, 0.974, 0.7874], ["O", "4a", 0.1579, 0.2251, 0.1835], ["O", "4a", 0.178, 0.3942, 0.9957], ["O", "4a", 0.2171, 0.3095, 0.7808], ["O", "4a", 0.2411, 0.9893, 0.0763]], "relaxed_in": "r²SCAN", "starting_structure": "a calculated one from the Materials Project"}, "values": {"bulk_modulus_GPa": 39.2, "shear_modulus_GPa": 19.1, "young_modulus_GPa": 49.4, "poisson_ratio": 0.29, "elastically_stable": true, "elastic_constants_GPa": {"C11": 33.0, "C12": 38.0, "C13": 26.5, "C22": 93.4, "C23": 45.9, "C33": 76.0, "C44": 28.1, "C55": 21.0, "C66": 28.8}, "density_g_per_cm3": 5.51, "hydrostatic_bulk_modulus_GPa": 31.3, "bulk_modulus_bounds_GPa": [31.3, 47.0], "shear_modulus_bounds_GPa": [16.6, 21.7], "universal_anisotropy_index": 2.0, "bulk_over_shear_modulus": 2.05, "young_moduli_along_x_y_z_GPa": [16.4, 45.3, 50.0], "linear_compressibilities_along_x_y_z_per_TPa": [31.6, -4.57, 4.88], "longitudinal_sound_speed_km_per_s": 3.42, "transverse_sound_speed_km_per_s": 1.86, "mean_sound_speed_km_per_s": 2.08, "debye_temperature_K": 251, "minimum_lattice_thermal_conductivity_W_per_m_K": 0.65}, "ground_state": {"method": "r²SCAN", "program": "dft", "energy_above_hull_meV_per_atom": 0, "magnetic_order": "none"}, "notes_on_the_results": {"notes": ["The crystal is so anisotropic that its polycrystal's bulk modulus, and what follows from that, is only a rough guide."]}, "run_times": {"this_property": ["r²SCAN relaxation in a fixed cell for the elastic constants, 7 runs (56 atoms, 24 k-points): from 62 s (3 steps) to 4.8 min (9 steps) on 16 vCPUs (Intel Xeon), summing to 24 min."]}}